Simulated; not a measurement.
{"formula": "CuWO4", "space_group": "P-1", "property": "the band gap as a Kohn–Sham gap plus an explicit derivative discontinuity", "method": {"name": "the GLLB-SC potential, starting from the crystal as relaxed in r²SCAN", "program": "GPAW 26.7.0", "run_in": "GLLB-SC", "in_general": "Kuisma and colleagues' potential (2010) models exact exchange, and jumps when an electron is added. It runs self-consistently on the ground state's structure, in any antiferromagnetic order, without spin–orbit coupling. Against measured gaps (Tran and Blaha's list, 2017), at measured cells, ours err by 0.35 eV without bias for 29 common s–p semiconductors. They average 0.8 eV too high for 19 wide-gap insulators, and 0.9 too low for four copper(I) compounds. GPAW gives the levels and the discontinuity, and our own scripts find the band edges. Any check in JDFTx uses pseudopotentials from an atomic solver of our own, since it can't read GPAW's files.", "caveats": ["GLLB-SC is erratic for antiferromagnets. In our tests Fe₂O₃'s gap lay 2.8 eV over the measured one, and those of MnO, Cr₂O₃, CoO and NiO 0.3 to 1.3 under."]}, "notes": ["GLLB-SC is erratic for antiferromagnets. In our tests Fe₂O₃'s gap lay 2.8 eV over the measured one, and those of MnO, Cr₂O₃, CoO and NiO 0.3 to 1.3 under. Where a second program found a gap too, that differed from GPAW's by up to 0.9 eV."], "values": {"band_gap_in_GLLB-SC_in_eV": 1.9, "excess_of_the_least_direct_gap_over_the_band_gap_in_GLLB-SC_in_eV": 0.05}, "structure": {"cell": {"a": 4.72, "b": 4.874, "c": 5.874, "alpha": 87.78, "beta": 82.03, "gamma": 86.96}, "sites": [["Cu", "2i", 0.0065, 0.2476, 0.3447], ["W", "2i", 0.4779, 0.2551, 0.8279], ["O", "2i", 0.2348, 0.9036, 0.3806], ["O", "2i", 0.2491, 0.4297, 0.649], ["O", "2i", 0.2832, 0.9485, 0.911], ["O", "2i", 0.2858, 0.4289, 0.1206]], "relaxed_in": "r²SCAN", "starting_structure": "a measured one from the Crystallography Open Database"}, "notes_on_the_results": {"notes": ["Band gap in GLLB-SC, by GPAW, on the structure and in the magnetic order that r²SCAN gave: 1.90 eV, indirect. The least direct gap is 1.95 eV. That is in the zone of the magnetic cell, which is twice as large as the crystal's primitive cell and folds its bands. It began from free atoms with the ground state's moments, so a shell that has a choice of orbitals may have filled others than the ground state's.", "The Kohn–Sham levels lie 1.43 eV apart, and the derivative discontinuity raises the empty ones by 0.47 eV.", "Band gap in r²SCAN itself, by our DFT code in the ground state: 1.28 eV, indirect.", "Moments within atomic spheres in GLLB-SC: Cu 0.66 μB (r²SCAN has 0.68)."], "on_the_method": {"caveats": ["The least direct gap is 1.95 eV. That is in the zone of the magnetic cell, which is twice as large as the crystal's primitive cell and folds its bands. It began from free atoms with the ground state's moments, so a shell that has a choice of orbitals may have filled others than the ground state's."]}}, "run_times": {"this_calculation": ["GPAW, GLLB-SC ground state and band-edge search (24 atoms, 36 k-points, spin-polarised): 28 min on 16 vCPUs (Intel Xeon)."]}}